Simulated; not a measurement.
{"formula": "KSrAsO4·8H2O", "space_group": "I4_1md", "property": "lattice thermal conductivity", "of": {"temperature_K": 300}, "method": {"name": "the phonons' Boltzmann equation with three-phonon, four-phonon and isotope scattering, and wave-like tunnelling between branches, on forces from r²SCAN", "program": "The DFT code, phono3py 4.13 and FourPhonon 1.3, with our own scripts for the force constants", "known_error": "In our tests near 300 K, some in PBEsol, crystals that were too anharmonic for this method or had imaginary modes came out at 0.3 to 4 times the measured value."}, "notes": ["The crystal is taken as perfectly ordered, and any mixing of its elements on one kind of site, as in a solid solution, would usually lower the conductivity, and greatly if their masses differ widely.", "An element's sites are numbered in the order in which the structure lists them.", "Wavevectors q are in the reciprocal axes of the conventional cell.", "The remaining notes are on the crystal's structure and ground state.", "The gap in r²SCAN is typically 20 to 30% too narrow, by our tests."], "caution": "Some of these results are doubtful; see the notes after them.", "values": {"conductivity_W_per_m_K": null}, "structure": {"cell": {"a": 7.108, "c": 23.53}, "sites": [["K", "4a", 0, 0, -0.0002], ["Sr", "4a", 0, 0, 0.1596], ["H", "16c", 0.1095, 0.3543, 0.074], ["H", "16c", 0.1099, 0.1412, 0.3465], ["H", "16c", 0.1696, 0.2289, 0.6759], ["H", "16c", 0.1743, 0.2929, 0.7385], ["As", "4a", 0, 0, 0.5828], ["O", "8b", 0, 0.1981, 0.623], ["O", "8b", 0, 0.219, 0.3375], ["O", "8b", 0, 0.2831, 0.0872], ["O", "8b", 0, 0.3013, 0.7929], ["O", "16c", 0.2313, 0.2576, 0.4559]], "relaxed_in": "r²SCAN", "starting_structure": "a calculated one from the Materials Project"}, "ground_state": {"method": "r²SCAN", "program": "dft", "energy_above_hull_meV_per_atom": 0, "magnetic_order": "none"}, "notes_on_the_results": {"notes": ["The conductivity isn't settled, since the calculation gives its phonons a mean width of 10.0% of their frequencies, which is too wide for the method, whose limit is 8%. That width may be the method's error, since the crystal has stiff bonds, with phonons up to 3571 cm⁻¹, and where such bonds swing, as in a molecular ion, this method can overstate four-phonon scattering. Without four-phonon scattering, whose calculated rates are unsure once they are so high, the mean width would be 4.5%. The fitted force constants give no imaginary phonon.", "The solution itself came to 1.58 W/(m K), as a mean over directions. That and the figures below may be far off, and count as no values. In our tests, crystals that were too anharmonic mostly came out at 0.4 to 0.9 times their measured conductivities, but CuI at 4 times. The force constants were fitted to the forces in 36 randomly displaced supercells, with Born charges found by perturbation theory with r²SCAN.", "By direction, the solution came to 1.67 W/(m K) in the plane of a and b, and 1.41 along c.", "The heat capacity is 2.24 MJ/(m³ K). In displacements as large as classical thermal motion's, the cubic forces are 21% of the harmonic ones. The strongest bonds set that figure, which says little of a loosely held atom. Over all the modes, most of which carry little heat, the phonons' widths are on average 10.0% of their frequencies, and would be 4.5% without four-phonon scattering. Four-phonon collisions make 19% of the scattering of those that carry the heat.", "Half of the heat is carried by phonons below 43 cm⁻¹, and nine tenths below 120, in a spectrum that reaches 3571 and whose widest gap runs from 1771 to 3299. Half is carried by free paths of over 14 nm, in modes that hold 0.50% of the heat capacity. Half is carried by phonons that are faster than 2.2 km/s, and half by those that live longer than 5.7 ps. These medians follow whichever modes still carry the heat, so more scattering can raise them.", "By frequency, in steps of 25 cm⁻¹ from zero, the shares of the heat are 24, 30, 28, 6, 3, 2, 1, 1 and 1%, with 5% above 225. By branch, counted from the lowest at each wavevector, the first 6 carry 23, 22, 24, 4, 7 and 2%, and the other 180 together 18%.", "These are the 8 modes with the largest shares of the heat on this mesh of 150 wavevectors, each with its number of equivalent wavevectors, its frequency, speed and lifetime, and their joint share: branch 3 at q = (1/5, 0, 0), ×4, 51 cm⁻¹, 4.7 km/s, 5.9 ps, 7.4%; branch 3 at q = (0, 0, 1/3), ×2, 22 cm⁻¹, 4.5 km/s, 29 ps, 6.0%; branch 1 at q = (1/5, 0, 1/3), ×8, 24 cm⁻¹, 2.2 km/s, 11 ps, 5.0%; branch 2 at q = (1/5, 0, 1/3), ×8, 28 cm⁻¹, 2.6 km/s, 8.0 ps, 4.9%; branch 1 at q = (1/5, 0, 0), ×4, 21 cm⁻¹, 2.4 km/s, 15 ps, 4.8%; branch 3 at q = (1/5, 0, 1/3), ×8, 54 cm⁻¹, 3.5 km/s, 3.8 ps, 4.3%; branch 2 at q = (1/5, 0, 0), ×4, 26 cm⁻¹, 2.7 km/s, 8.5 ps, 3.4%; branch 1 at q = (0, 0, 1/3), ×2, 11 cm⁻¹, 2.2 km/s, 64 ps, 3.3%. The modes nearest Γ also stand for the longer waves that the mesh misses, so their shares, and those of the lowest frequencies, depend on the mesh. The four-phonon rates are sampled at random, so the lifetime and share of a mode that is scattered mostly that way can be far off.", "It would be 12% higher without four-phonon scattering, the same with one isotope of each element, and 1% higher by relaxation times. Tunnelling between modes gives 54% of it, or 0.85 W/(m K), which is left out of the shares of the heat above. Our own correction for the longest sound waves, which phono3py's mesh samples poorly, gives 6% of the conductivity. In grains of 100 nm, whose walls scatter every phonon, it is 1.45 W/(m K), or 92% as much. That includes 0.85 W/(m K) of tunnelling, which was calculated again with the walls' scattering added to the modes' widths. Of the heat in those grains, tunnelling aside, half is carried below 51 cm⁻¹ and nine tenths below 150, and the lowest three branches carry 63%. With tunnelling, the conductivity within such a grain is 1.56 W/(m K) along a, 1.56 along b and 1.23 along c. Tunnelling isn't calculated again for the mean values without four-phonon scattering and with one isotope of each element, but is held at 0.85 W/(m K).", "By the fitted force constants, the lowest optical mode at Γ is 55 cm⁻¹, moving the atoms mostly perpendicular to c, with 44% of its kinetic energy on O (11% on O5 and 11% on O1), 31% on Sr and 20% on As; and the lowest mode of the waves that double the cell, at the zone-boundary point q = (0, 0, 1), is 28 cm⁻¹, moving the atoms mostly perpendicular to c, with 47% of its kinetic energy on O (13% on O5), 21% on Sr and 19% on As. Under 40 cm⁻¹ the fit can be off by tens of cm⁻¹, and can hide a weak instability. A mode can be low because its atoms are heavy, so these shares needn't show which atom is held most loosely.", "At 300 K its phonons are strongly damped. Heat then also shifts their frequencies, which is left out, and can change the value by a third or more. The widths and the four-phonon share may be too high, and the conductivity too low, since the crystal has stiff bonds, with phonons up to 3571 cm⁻¹, and where such bonds swing, as in a molecular ion, this method can overstate four-phonon scattering. Hydrogen's zero-point motion is large, and its effect on the force constants is left out. In our test, r²SCAN gave LiH 1.5 times its measured conductivity, and NaH 3 times a pressed pellet's.", "A separate calculation of its harmonic spectrum, by frozen waves, found no imaginary mode at its own wavevectors."]}, "run_times": {"this_property": ["Drawing of randomly displaced supercells: 6 s on 4 vCPUs (AMD EPYC).", "r²SCAN single point, 40 runs: from 10 s (186 atoms, 2 k-points) to 59 s (310 atoms, 6 k-points) on 16 vCPUs (AMD EPYC), summing to 14 min.", "r²SCAN DFPT permittivity and Born charges with their ground state (62 atoms, 25 k-points, further k-points of its own for the field's response): 31 s on 16 vCPUs (AMD EPYC).", "phono3py and FourPhonon, phonon Boltzmann transport with three-phonon scattering and randomly sampled four-phonon processes, after a fit of force constants to given forces (62 atoms, 150 three-phonon q-points): 29 min on 16 vCPUs (AMD EPYC).", "Together these used 12 vCPU-hours."]}}